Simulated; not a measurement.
{"formula": "BaCuTe2", "space_group": "P4/nmm", "property": "relaxed structure and formation energy", "method": {"name": "r²SCAN+rVV10", "program": "dft", "known_error": "On compounds with a large volume per atom in our tests, it missed measured formation enthalpies by 0.06 eV per atom and volumes by 1.7% on average. Its competing phases and elements may have used any of our builds. Put on one zero, their energies agreed within 0.13 meV per atom in nine of ten, but about one magnetic run in fifty ended in another state."}, "notes": ["A learned potential took the relaxation's first steps, and DFT finished it. No distortion of lower symmetry was looked for, except any that an order of spins or orbitals brings, so the crystal may be unstable against one.", "The values with spin–orbit coupling rest on a further run, with no atom moved. All the others leave it out.", "The hull is built from a list of measured and predicted phases of these elements, in the same method. Most of those were relaxed by a learned potential and then loosely by DFT, which in a few left the potential's cell as it was.", "In our tests the cohesive energies of 22 transition metals missed by 0.4 eV per atom on average, and a compound carries its elements' errors in proportion.", "The states at the Fermi level are averaged over about 0.1 eV.", "A label such as Te1 counts that element's sites, in the structure's order.", "The formation energy is relative to bcc Ba, fcc Cu and trigonal Te.", "Our list of phases has no other structure of this formula, so none was compared."], "structure": {"origin_choice": 2, "cell": {"a": 4.878, "c": 10.205}, "sites": [["Ba", "2c", 0.25, 0.25, 0.2947], ["Cu", "2c", 0.25, 0.25, 0.8858], ["Te", "2a", 0.75, 0.25, 0], ["Te", "2c", 0.25, 0.25, 0.6373]], "relaxed_in": "r²SCAN+rVV10", "before_relaxation": {"source": "a calculated one, made by putting other elements into a structure from the Materials Project or the Crystallography Open Database and relaxing it with the learned potential PET-OMat", "space_group": "P4/nmm", "origin_choice": 2, "cell": {"a": 4.923, "c": 10.41}, "sites": [["Ba", "2c", 0.25, 0.25, 0.2991], ["Cu", "2c", 0.25, 0.25, 0.8871], ["Te", "2a", 0.75, 0.25, 0], ["Te", "2c", 0.25, 0.25, 0.64]]}}, "values": {"formation_energy_eV_per_atom": -1.083, "energy_above_hull_meV_per_atom": 12, "cohesive_energy_eV_per_atom": 3.92, "band_gap_eV": 0.0, "states_at_fermi_level_per_eV_per_atom": 0.18, "unenhanced_sommerfeld_coefficient_mJ_per_K2_per_mol_of_atoms": 0.43, "density_g_per_cm3": 6.24, "volume_Å3_per_atom": 30.35, "magnetic_order": "none", "formation_energy_with_spin_orbit_eV_per_atom": -1.081, "band_gap_with_spin_orbit_eV": 0.0, "states_at_fermi_level_with_spin_orbit_per_eV_per_atom": 0.19, "dimensions_of_bonding": 3, "is_polar": false, "nearest_neighbours_Å": {"Cu–Te": 2.54, "Ba–Te": 3.5}, "neighbours": {"Ba": "9 Te (1 at 3.50, 4 at 3.52 and 4 at 3.87 Å)", "Cu": "5 Te (1 at 2.54 and 4 at 2.70 Å) [CuTe₅ square pyramid]", "Te1": "4 Cu at 2.70 Å and 4 Ba at 3.87 Å", "Te2": "1 Cu at 2.54 Å and 5 Ba (1 at 3.50 and 4 at 3.52 Å)"}, "shortest_distances_of_other_pairs_Å": {"Ba–Cu": 3.91}, "lowest_mixture_of_other_formulas": [{"formula": "Cu5Te4", "space_group": "Pmm2", "share_of_atoms": 0.45, "formation_energy_eV_per_atom": -0.076, "structure_is_from": "our own calculations"}, {"formula": "BaTe", "space_group": "Fm-3m", "share_of_atoms": 0.4, "formation_energy_eV_per_atom": -2.114, "structure_is_from": "the Materials Project"}, {"formula": "BaTe2", "space_group": "I4/mcm", "share_of_atoms": 0.15, "formation_energy_eV_per_atom": -1.433, "structure_is_from": "the Materials Project"}], "energy_above_that_mixture_meV_per_atom": 12}, "notes_on_the_results": {"notes": ["Through its 9 Te, Ba shares faces with 4 Ba and 5 Cu, edges with 8 Ba, and corners with 4 Ba and 5 Cu. Through its 5 Te, Cu shares faces with 5 Ba, edges with 4 Cu, and corners with 5 Ba and 4 Cu (Cu–Te–Cu 129°).", "The relaxed crystal is itself among the listed phases, one built by analogy with a form of BaCuS₂.", "No lower state came from starting with parallel spins."]}, "run_times": {"relaxation_and_ground_state": ["The learned potential PET-MAD, first guess at the structure, which DFT may not use (8 atoms): 15 s on 4 vCPUs (AMD EPYC).", "r²SCAN+rVV10 single point, 5 runs (8 atoms): from 6 s (128 k-points, light settings) to 21 s (128 k-points, spin-polarised, light settings) on 4 vCPUs (Intel Xeon), summing to 62 s.", "r²SCAN+rVV10 relaxation (8 atoms, 192 k-points, 5 steps): 18 s on 4 vCPUs (Intel Xeon 6975P-C).", "r²SCAN+rVV10 single point with band energies (8 atoms, 192 k-points, bands at 121 k-points): 23 s on 4 vCPUs (Intel Xeon 6975P-C).", "r²SCAN+rVV10 single point with density of states (8 atoms, 72 k-points, 576-point k-mesh for the density of states): 20 s on 4 vCPUs (Intel Xeon Platinum 8488C).", "r²SCAN+rVV10+SOC single point with density of states (8 atoms, 72 k-points, 576-point k-mesh for the density of states): 93 s on 4 vCPUs (AMD EPYC).", "Together these used 15 vCPU-minutes."]}}